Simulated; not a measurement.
{"series": "MoO2Br2* + Zn* → MoO2Br* + ZnBr* on Mo(110)", "what_changes": "the layer that covers the face", "about": "These values are gathered from the members' own records, and the series may have further members that aren't given here. A pair of members is compared in the methods that have both. The methods disagree on it if two put it in opposite orders, each by more than any stated margin, and it's otherwise too close to tell if one is within that margin. Signs are counted likewise. A percentage is null where the mean size is within the margin. Agreement between methods doesn't show that they're right.", "quantities": [{"quantity": "the top above the reactants, in eV", "methods_and_checks": ["Plane-wave PAW DFT. rev-vdW-DF2 made the structures and vibrations, from starts that learned potentials proposed, and r²SCAN+rVV10, optB88-vdW and RPBE are single points on those structures. optB88-vdW is close kin to rev-vdW-DF2, so their agreement shows little. RPBE has no dispersion, so it binds large fragments too weakly, to the slab and to each other. A star marks what is adsorbed. Energies are electronic, with no zero-point energy unless they say so. PET-MAD ran with D3 dispersion. A covered cell keeps its whole layer, and no barrier to getting through that is counted. Against 15 barriers of small molecules on Ru, Rh, Ir and NiAl, derived from measurements (three are those of functionals that match molecular beams, one of them RPBE), the mean absolute error was 0.41 eV (46% of the mean size) in rev-vdW-DF2, 0.50 (55%) in r²SCAN+rVV10, 0.35 (39%) in optB88-vdW and 0.16 (18%) in RPBE. On average rev-vdW-DF2 put the 7 from the gas 0.56 eV (77%) too low, the 5 splittings on the surface 0.29 eV (31%) too low and the 3 recombinations 0.28 eV (22%) too high. In rev-vdW-DF2, 29 differences between them of over 0.2 eV (0.87 on average) were 58% off, and 86% had the right sign. So rev-vdW-DF2 missed our pass mark (0.2 eV and 25%, with differences under 50% off and 85% right in sign). RPBE met it. Trends between faces are barely tested. No measured case had a halogen, a precursor or a large ligand, or was on Mo or a silicide. That check is of clean faces. Among spectators only two values were checked, water's binding among O on Ru and CO's barrier to burning among O on Rh (with 0.44 of a layer, against the measured 0.5), and the mean absolute error was 0.18 eV (20% of the mean size) in rev-vdW-DF2, 0.33 (37%) in r²SCAN+rVV10, 0.18 (21%) in optB88-vdW and 0.27 (30%) in RPBE. These are too few for a pass."], "members": [{"member": "none", "note": "On the lowest proposed path DFT couldn't converge this step's saddle, so the barrier is only an estimate, which may be too high or too low.", "rev-vdW-DF2": 1.38, "r²SCAN+rVV10": 1.54, "optB88-vdW": 1.31, "RPBE": 1.22}, {"member": "Zn*, 16 in the cell, or 14.3 a nm²", "note": "The Mo–Br distance is already 3.42 Å in the minimum before this saddle, which is past what counts as a bond. Its own record lists doubts.", "rev-vdW-DF2": -0.06, "r²SCAN+rVV10": -0.02, "optB88-vdW": -0.06, "RPBE": -0.15}], "agreement": {"margin": 0.05, "all methods but RPBE": {"on_each_member's_sign": {"agree": 1, "disagree": 0, "too_close_to_tell": 1}, "on_each_pair's_order": {"agree": 1, "disagree": 0}}, "all methods": {"on_each_member's_sign": {"agree": 1, "disagree": 0, "too_close_to_tell": 1}, "on_each_pair's_order": {"agree": 1, "disagree": 0}}, "r²SCAN+rVV10 against rev-vdW-DF2": {"on_each_member's_sign": {"agree": 1, "disagree": 0, "too_close_to_tell": 1}, "on_each_pair's_order": {"agree": 1, "disagree": 0}, "mean_difference": 0.1, "mean_absolute_difference_as_percent_of_the_mean_size": 13.9, "mean_absolute_difference_in_changes_between_members_as_percent_of_their_mean_size": 8.3}, "optB88-vdW against rev-vdW-DF2": {"on_each_member's_sign": {"agree": 2, "disagree": 0}, "on_each_pair's_order": {"agree": 1, "disagree": 0}, "mean_difference": -0.035, "mean_absolute_difference_as_percent_of_the_mean_size": 4.9, "mean_absolute_difference_in_changes_between_members_as_percent_of_their_mean_size": 4.9}, "RPBE against rev-vdW-DF2": {"on_each_member's_sign": {"agree": 2, "disagree": 0}, "on_each_pair's_order": {"agree": 1, "disagree": 0}, "mean_difference": -0.125, "mean_absolute_difference_as_percent_of_the_mean_size": 17.4, "mean_absolute_difference_in_changes_between_members_as_percent_of_their_mean_size": 4.9}}}]}